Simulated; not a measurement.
{"formula": "InSb", "space_group": "F-43m", "property": "a dopant's or impurity's charge states, levels and formation energy", "of": {"defect": "O on Sb's site"}, "series": ["Guests on Sb's site in InSb (F-43m)", "O on Sb's site in different crystals"], "results": {"r²SCAN+rVV10": {"method": {"name": "r²SCAN+rVV10 supercell at one k-point, searched from several starting structures in PBEsol, corrected for its size, and set against HSE06's band edges, with the energies of the states that are stable or nearly so from a larger supercell of 128 atoms at four k-points", "program": "VASP 6.6.1 for the supercells and the alignment of the band edges, and our DFT code for the host's permittivities, gap in HSE06 and competing phases, with our own scripts for the search, the relaxations and the size correction", "known_error": "As it's run here, 16 levels of single donors were 0.12 eV from measured ones on average, or 39% of their mean depth. It gave no value for 4 more, which may be the harder ones. For impurities of all sorts it missed our pass mark in Ge, since it lacked over a fifth of the levels and it often mistook the change from one guest to another: 29 levels were 24% of the gap off on average, and mostly too high. The tests of the method as it's run here weren't blind: the calculation, and our rules for which values count, were refined after results on those cases had been seen, though nothing was fitted to them. With earlier builds and no larger supercell, a blind test missed our pass mark on 20 donors, whose depths were 0.15 eV from measured ones on average (75% of the mean depth). Formation energies were checked only for 8 interstitial 3d metals in Si, and were 0.43 eV (16%) from measured ones on average, and mostly too low.", "formation_energies": "They are VASP's, all raised by 0.09 eV, which is our DFT code's difference from it on single points at a charge of +1, each with its own elements. That is because VASP's PAW files here are lighter."}, "values": {"host_band_gap_in_HSE06_eV": 0.36, "stable_charges": null, "transition_levels": [{"charges": "+1/0", "above_valence_band_eV": null, "below_conduction_band_eV": null}], "formation_energy_with_fermi_level_at_valence_band_top_eV": {"+1": null, "0": null, "-1": 2.86}, "formation_energy_with_fermi_level_in_mid_gap_eV": null, "growth_for_these_energies": {"favours_the_defect": "most", "chemical_potentials_from_elements_at_0_K_eV": {"O": -3.19, "Sb": -0.41}, "in_equilibrium_with": ["elemental In", "solid In₂O₃ from the Materials Project"]}}, "bader_charges": {"method": "Bader's partition of r²SCAN+rVV10's density in our DFT code, on VASP's structures and spins, in units of e. They are usually much smaller than formal charges.", "by_the_cell's_charge": {"+1": {"guest": -1.24, "atom_that_it_replaces": -0.53, "nearest_neighbours": [{"element": "In", "count": 3, "mean_charge": 0.85, "in_the_perfect_crystal": 0.53}]}}}, "second_code": {"method": "Our DFT code repeated the stable states in r²SCAN+rVV10 as single points on VASP's structures and spins, with its own PAW files and its own energies of the elements. It then searched each for a lower electronic state, with the spin free and the atoms held. The structures, the band edges, any change in a larger supercell and any hydrogen-like estimate are taken from the first calculation, so those aren't checked.", "search_by_charge": {"+1": "It found no state more than 0.05 eV lower."}}}, "HSE06": {"method": {"name": "HSE06 supercell at one k-point, with the atoms relaxed from where r²SCAN+rVV10 left them after a search in PBEsol, and corrected for its size, with r²SCAN+rVV10's changes of energy in a larger supercell of 128 atoms at four k-points", "program": "Our DFT code, after the semilocal runs in VASP 6.6.1, with our own scripts for the search, the relaxations and the size correction", "known_error": "As it's run here, 19 levels of single donors were 0.10 eV from measured ones on average, or 32% of their mean depth. It gave no value for 1 more, which may be the harder ones. For impurities of all sorts it missed our pass mark in Ge, since it lacked over a fifth of the levels and it often mistook the change from one guest to another: 30 levels were 24% of the gap off on average, and mostly too high. The tests of the method as it's run here weren't blind: the calculation, and our rules for which values count, were refined after results on those cases had been seen, though nothing was fitted to them. With an earlier build of VASP, no larger supercell and the atoms held, a blind test missed our pass mark on 20 donors, whose depths were 0.13 eV from measured ones on average (59% of the mean depth)."}, "values": {"host_band_gap_eV": 0.36, "stable_charges": [1, 0], "further_charges_may_be_stable": true, "transition_levels": [{"charges": "+1/0", "above_valence_band_eV": null, "below_conduction_band_eV": null}]}}, "DD-RSH-CAM": {"method": {"name": "DD-RSH-CAM supercell at one k-point, with the atoms relaxed from where r²SCAN+rVV10 left them after a search in PBEsol, and corrected for its size, with r²SCAN+rVV10's changes of energy in a larger supercell of 128 atoms at four k-points", "program": "Our DFT code, after the semilocal runs in VASP 6.6.1, with our own scripts for the search, the relaxations and the size correction", "known_error": "As it's run here, 20 levels of single donors were 0.15 eV from measured ones on average, or 50% of their mean depth, and mostly too deep. For impurities of all sorts it missed our pass mark in Ge, since it lacked over a fifth of the levels and it often mistook the change from one guest to another: 30 levels were 23% of the gap off on average, and mostly too high. The tests of the method as it's run here weren't blind: the calculation, and our rules for which values count, were refined after results on those cases had been seen, though nothing was fitted to them. With an earlier build of VASP, no larger supercell and the atoms held, a blind test missed our pass mark on 17 donors, whose depths were 0.19 eV from measured ones on average (79% of the mean depth)."}, "values": {"host_band_gap_eV": 0.44, "stable_charges": [1, 0], "further_charges_may_be_stable": true, "transition_levels": [{"charges": "+1/0", "above_valence_band_eV": null, "below_conduction_band_eV": null}]}}}, "agreement": "The functionals HSE06 and DD-RSH-CAM agree that this defect can turn positive (a donor level), and that it is stable at a charge of +1 and 0. A level counts here however deep it is, and needn't dope the crystal. Further charges may be stable in each. The defect has no settled list of charges in r²SCAN+rVV10. No level has a value in two of them. Levels that aren't settled in r²SCAN+rVV10, HSE06 and DD-RSH-CAM are left out of this comparison, and may differ more. These results aren't independent: the hybrids start from r²SCAN+rVV10's structures and spins, or from each other's, and try no other charge, and r²SCAN+rVV10 takes HSE06's band edges.", "explaining_quantities": {"about": "These are for the first supercell, and the charges that came out stable, except those whose energy is only an estimate. Each functional relaxes from the last one's structure, and stops once it's predicted to gain under 8 meV more (16 in r²SCAN, after its first step), so distances may be a few hundredths of an Å off its own minimum, or still the last one's. One k-point can split bonds that should be equal, by as much as 6% for a soft centre in a narrow gap, and so a splitting of that size doesn't show a real distortion. A guest's move off its site may be false too. Orbitals are Kohn–Sham ones at the supercell's one k-point, which misses the band edges, and count from that functional's own valence-band top with no correction for the cell's charge, so they aren't transition levels. The nearest atoms needn't all be bonded.", "host_band_edges_on_r²SCAN+rVV10's_structure_with_the_mean_potentials_aligned": {"r²SCAN+rVV10": {"valence_band_top_eV": 0.0, "conduction_band_bottom_eV": 0.11}, "HSE06": {"valence_band_top_eV": -0.2, "conduction_band_bottom_eV": 0.16}}, "host_static_permittivity_in_HSE06_principal_values": [16.0, 16.0, 16.0], "r²SCAN+rVV10": {"moments_and_shares": "within VASP's atomic spheres", "nearest_atoms_of_the_replaced_atom_Å": {"In": [2.82, 2.82, 2.82, 2.82]}, "by_charge": {"+1": {"is_settled": false, "no_atom_moved_in_this_functional": true, "nearest_atoms_Å": {"In": [2.22, 2.22, 2.23], "Sb": [4.08]}, "guest_off_its_site_Å": 0.59, "largest_move_of_a_host_atom_Å": 0.68, "the_cell's_moment_μB": 0, "highest_filled_orbital": {"eV": -0.19, "percent_on_the_guest": 1}, "lowest_empty_orbital": {"eV": 0.43, "percent_on_the_guest": 9}}}}, "HSE06": {"moments_and_shares": "Hirshfeld's and Voronoi's, in our DFT code", "nearest_atoms_of_the_replaced_atom_Å": {"In": [2.82, 2.82, 2.82, 2.82]}, "by_charge": {"+1": {"is_settled": false, "nearest_atoms_Å": {"In": [2.22, 2.22, 2.22], "Sb": [4.06]}, "guest_off_its_site_Å": 0.62, "largest_move_of_a_host_atom_Å": 0.69, "the_cell's_moment_μB": 0, "highest_filled_orbital": {"eV": -0.24, "percent_on_the_guest": 1}, "lowest_empty_orbital": {"eV": 0.8, "percent_on_the_guest": 10}}}}, "DD-RSH-CAM": {"moments_and_shares": "Hirshfeld's and Voronoi's, in our DFT code", "nearest_atoms_of_the_replaced_atom_Å": {"In": [2.82, 2.82, 2.82, 2.82]}, "by_charge": {"+1": {"is_settled": false, "nearest_atoms_Å": {"In": [2.18, 2.18, 2.18], "Sb": [4.04]}, "guest_off_its_site_Å": 0.64, "largest_move_of_a_host_atom_Å": 0.67, "the_cell's_moment_μB": 0, "highest_filled_orbital": {"eV": -0.21, "percent_on_the_guest": 0}, "lowest_empty_orbital": {"eV": 0.74, "percent_on_the_guest": 9}}}}}, "structure": {"host": {"relaxed_in": "r²SCAN+rVV10", "relaxed_by": "our DFT code", "cell": {"a": 6.521}, "sites": [["In", "4a", 0, 0, 0], ["Sb", "4c", 0.25, 0.25, 0.25]], "starting_structure": "a measured one from the Crystallography Open Database"}, "defect_in_r²SCAN+rVV10": {"supercell_vectors_Å": [[9.781, 0.0, -9.781], [0.0, 9.781, -9.781], [9.781, 9.781, 0.0]], "the_16_nearest_atoms_from_the_guest_by_charge_Å": {"+1, not settled": [["In", -1.57, -1.11, -1.12], ["In", 1.12, -1.11, 1.57], ["In", 1.11, 1.57, -1.11], ["Sb", -0.23, -2.87, -2.89], ["Sb", 2.89, -2.87, 0.23], ["In", -2.35, 2.4, 2.35], ["Sb", 2.9, 0.28, -2.9], ["Sb", -0.31, -2.82, 3.46], ["Sb", -3.47, -2.81, 0.31], ["Sb", 2.83, 0.32, 3.47], ["Sb", -3.47, 0.32, -2.83], ["Sb", 2.83, 3.49, 0.28], ["Sb", -0.28, 3.49, -2.83], ["In", 1.33, -4.62, -1.33], ["In", 1.35, -1.31, -4.64], ["In", 4.64, -1.32, -1.35]]}}}, "notes": {"on all the methods": ["Charges from +1 to −3 were calculated, in a supercell of 54 atoms whose images lie 13.8 Å apart. There, at one mean-value k-point, away from Γ, VASP relaxed 38 defect structures with PBEsol, and then, with r²SCAN+rVV10, the best at each charge that the defect held. A relaxation stops, often at its first step in the second functional, once it is predicted to gain under 4 meV more in the first or 8 meV in the second (16 after its first step), and that gain is counted. One that runs out of steps may have up to 50 meV left. The size correction (after Kumagai and Oba) uses a static permittivity of 16.0, from our DFT code's perturbation theory with HSE06. That permittivity may not be converged. Of the structures in PBEsol, 16 began from random distortions, at charges of +1 and −1, and two of these came to no usable end. Where PBEsol left other forms near the best there, the lowest few were relaxed in r²SCAN+rVV10 too. Last, three in PBEsol began from the best structure of a nearby charge. That stage found no clearly lower state that is counted.", "Only the nearest neighbours are listed, so longer bonds may be left out.", "Every value leaves out spin–orbit coupling.", "The host was relaxed with its symmetry kept. On a coarser k-mesh that both codes took, VASP's gap with the supercell's PAW files differs from our DFT code's in HSE06 by +0.021 eV (+5.8%), and in DD-RSH-CAM by +0.098 eV (+22.5%). The conduction-band bottom is set by our DFT code's gap, so depths below it from VASP's cells would change by as much against VASP's own.", "DD-RSH-CAM's share of exact exchange comes from the electronic permittivity in HSE06, since r²SCAN nearly closes the gap, and wasn't made self-consistent. Fitted to the screening in the random-phase approximation on r²SCAN's bands, its inverse range is 1.12 Å⁻¹.", "Spin–orbit coupling closes the host's gap in r²SCAN, or nearly does, and may invert its bands, so that gap's change may understate how far the edges move.", "The search can still miss a lower structure. In 91 settled defects of a random sample, twelve further random starting structures at each charge that they held lowered the least energy at some Fermi level by over 0.1 eV in 11, in r²SCAN's first supercell. The median of those falls was 0.4 eV (17% of the gap), and the largest 1.9 eV. Counting unstable charges too, 27 of 424 states fell by over 0.1 eV. This record's values include no such further random structures.", "To scale any error here, 0.1 eV is 28% of this crystal's gap in HSE06. The tests and other runs of ours that the methods' notes cite mostly used earlier builds of the programs."], "on r²SCAN+rVV10": ["Aligned by the mean electrostatic potential, HSE06's valence-band top lies 0.20 eV below r²SCAN+rVV10's, and its conduction-band bottom 0.05 eV above r²SCAN+rVV10's, whose gap is 0.11 eV with the supercell's settings. Spin–orbit coupling is left out, and may narrow that gap by up to a few tenths of an eV. Unless it is said below, a deep level stays put while those edges move, so its depth changes by that edge's shift.", "With r²SCAN+rVV10, VASP also relaxed the states that are stable or nearly so in a larger supercell, of 128 atoms whose images lie 18.4 Å apart, and corrected them likewise. That changed their energies by −0.10 eV at +1 and +0.08 eV at −1. In that cell they and the perfect crystal were last relaxed with four k-points in place of one, which by itself changed their energies by up to 0.07 eV. The results include those changes, while the structures are the first cell's. Any other charge takes the change of the nearest one that was repeated. Counting from the valence-band top, the first cell alone gave (+1/−1) unsettled at 0.31 eV.", "The level (+1/0) isn't settled: at a charge of 0, no sure result came of the search for a distortion that traps its electron. It isn't known whether the defect can turn negative. It isn't clear whether one of its orbitals shifts with a band edge from r²SCAN to HSE06, which leaves its formation energy unsettled.", "At a charge of +1, it has 3 In at 2.22 Å, where Sb had 4 In at 2.82 Å (of which 1 In is now 4.10 Å away), and lies 0.6 Å off the site.", "At a charge of −1 it or the atoms near it can rearrange, but the best such structure that was found misses being stable by 0.08 eV where it comes nearest: it has 4 In at 2.30 to 2.34 Å, where Sb had 4 In at 2.82 Å.", "These further numbers aren't settled. With a calculated band mass of 0.045 free-electron masses, a hydrogen-like model would bind the electron at a charge of 0 by under 0.01 eV.", "These numbers aren't settled, and are only for information. The charges that came out stable are +1 and 0. With the Fermi level at the valence-band top, the formation energy came out at 2.05 eV at a charge of +1 and 2.41 eV or less at 0. A bound isn't a run's energy, but that of the next charge with a weakly bound carrier added. In mid-gap the formation energy came out at 2.23 eV.", "With the Fermi level at the valence-band top, the formation energy is 3.94 eV at a charge of −2 and 4.75 eV at −3. By these runs those charges are never stable, and in a larger cell the defect may not keep them.", "O₂ is taken as no richer than at 1000 K and 1 bar, and all else is at 0 K.", "The chemical potentials rest on energies at 0 K in r²SCAN+rVV10, by our DFT code, of the elements, the host and any competing phases, each relaxed within its symmetry and searched for lower magnetic states in small cells. Those phases were picked from lists of known and predicted crystals by earlier calculations and learned potentials' estimates, so one may have been missed. Unmeasured cells that seem to be only the host with a little of the guest weren't counted.", "With so narrow a gap in r²SCAN the bands are far from parabolic, so the band mass is rough, and so is a shallow level's depth."], "on HSE06": ["Our DFT code then relaxed the perfect cell and five of the defect's structures in HSE06, on the same lattice but without dispersion forces. The perfect cell's atoms hardly moved. The valence-band top is the perfect cell's highest level, moved by HSE06's step from its k-point to the true top, and the gap of 0.4 eV is HSE06's by our DFT code. Spin–orbit coupling is left out, and may narrow that gap by up to a few tenths of an eV.", "At each structure's end our DFT code searched for a lower electronic state, with the net spin free. The atoms were held in that search, so it can miss a state that is lower only once they have moved. For the states that count it found none more than 0.03 eV lower.", "With r²SCAN+rVV10, VASP also relaxed the states that are stable or nearly so in a larger supercell, of 128 atoms whose images lie 18.4 Å apart, and corrected them likewise. That changed their energies by −0.10 eV at +1 and +0.08 eV at −1. In that cell they and the perfect crystal were last relaxed with four k-points in place of one, which by itself changed their energies by up to 0.07 eV. HSE06 wasn't run in that cell, and its energies at those charges are given the same changes. Any other charge takes the change of the nearest one that was repeated.", "As the Fermi level rises through the gap, the defect's charge goes from +1 to 0. (+1/0) isn't settled: at a charge of 0, no sure result came of the search for a distortion that traps its electron. It isn't known whether the defect can turn negative.", "Counting from the valence-band top, the study from r²SCAN+rVV10's energies, in the same gap, has (+1/0) not settled.", "At a charge of +1, it has 3 In at 2.22 Å, where Sb had 4 In at 2.82 Å (of which 1 In is now 4.13 Å away), and lies 0.6 Å off the site.", "At a charge of −1 it can rearrange, but the best such structure that was found misses being stable by 0.31 eV where it comes nearest: it has 4 In at 2.30 to 2.34 Å, where Sb had 4 In at 2.82 Å.", "The defect's own relaxation in HSE06 gained 0.01 eV at +1, 0.12 eV at 0, 0.01 eV at −1, 0.07 eV at −2 and 0.02 eV at −3.", "These further numbers aren't settled. By HSE06's own states, at +1, 0, −1, −2 and −3, (+1/0) lies 0.31 eV inside the conduction band."], "on DD-RSH-CAM": ["Our DFT code then relaxed the perfect cell and five of the defect's structures in DD-RSH-CAM, on the same lattice but without dispersion forces. The perfect cell's atoms hardly moved. The valence-band top is the perfect cell's highest level, moved by DD-RSH-CAM's step from its k-point to the true top, and the gap of 0.4 eV is DD-RSH-CAM's by our DFT code. Spin–orbit coupling is left out, and may narrow that gap by up to a few tenths of an eV. DD-RSH-CAM's share of exact exchange falls from 100% at short range to 7% at long range, which is the inverse of the crystal's electronic permittivity, and is half way between at 0.4 Å.", "At each structure's end our DFT code searched for a lower electronic state, with the net spin free. The atoms were held in that search, so it can miss a state that is lower only once they have moved. For the states that count it found none more than 0.03 eV lower.", "With r²SCAN+rVV10, VASP also relaxed the states that are stable or nearly so in a larger supercell, of 128 atoms whose images lie 18.4 Å apart, and corrected them likewise. That changed their energies by −0.10 eV at +1 and +0.08 eV at −1. In that cell they and the perfect crystal were last relaxed with four k-points in place of one, which by itself changed their energies by up to 0.07 eV. DD-RSH-CAM wasn't run in that cell, and its energies at those charges are given the same changes. Any other charge takes the change of the nearest one that was repeated.", "As the Fermi level rises through the gap, the defect's charge goes from +1 to 0. (+1/0) isn't settled: at a charge of 0, no sure result came of the search for a distortion that traps its electron. It isn't known whether the defect can turn negative.", "Counting from the valence-band top, the study from r²SCAN+rVV10's energies, in HSE06's gap of 0.4 eV, has (+1/0) not settled.", "At a charge of +1, it has 3 In at 2.18 Å, where Sb had 4 In at 2.82 Å (of which 1 In is now 4.13 Å away), and lies 0.6 Å off the site.", "At a charge of −1 it can rearrange, but the best such structure that was found misses being stable by 0.02 eV where it comes nearest: it has 4 In at 2.28 to 2.33 Å, where Sb had 4 In at 2.82 Å.", "The defect's own relaxation in DD-RSH-CAM gained 0.03 eV at +1, 0.07 eV at 0, 0.02 eV at −1, 0.04 eV at −2 and 0.04 eV at −3.", "These further numbers aren't settled. By DD-RSH-CAM's own states, at +1, 0, −1, −2 and −3, (+1/0) lies 0.16 eV inside the conduction band."]}, "run_times": ["HSE06 single point, with a search for lower states, in our DFT code (54 atoms): 614 s on 8 vCPUs (AMD EPYC).", "HSE06 relaxation, with a search for lower states, in our DFT code, 6 runs (54 atoms): 314 to 3,020 s each on 8 vCPUs (AMD EPYC, Intel Xeon).", "HSE06 band edges of the host in our DFT code (2 atoms): 11 s on 16 vCPUs (Intel Xeon).", "DD-RSH-CAM single point, with a search for lower states, in our DFT code (54 atoms): 809 s on 8 vCPUs (AMD EPYC).", "DD-RSH-CAM relaxation, with a search for lower states, in our DFT code, 6 runs (54 atoms): 375 to 7,640 s each on 8 vCPUs (AMD EPYC, Intel Xeon).", "DD-RSH-CAM band edges of the host in our DFT code (2 atoms): 16 s on 16 vCPUs (Intel Xeon).", "HSE06 single point of a reference in our DFT code, 2 runs (2 atoms): 10 to 36 s each on 8 vCPUs (AMD EPYC).", "r²SCAN+rVV10 single point, with a search for lower states, in our DFT code, 2 runs (54 atoms): 74 to 225 s each on 8 vCPUs (AMD EPYC, Intel Xeon).", "r²SCAN+rVV10 single point of a reference in our DFT code, 2 runs (2 atoms): 13 to 19 s each on 8 vCPUs (AMD EPYC, Intel Xeon)."]}